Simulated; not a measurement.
{"formula": "Bi3TaO7", "space_group": "C222_1", "property": "Raman spectrum", "method": {"name": "harmonic modes at Γ, from force constants, Born charges and Raman tensors by perturbation theory in r²SCAN, with Placzek's formula for a powder's areas at 532 nm and 300 K, off resonance", "program": "The DFT code, with our own scripts for the modes, their symmetries and their areas", "known_error": "In our tests on 40 insulators, half of 110 measured Raman lines were met within 1.4%, and nine in ten within 7%; none of those crystals had an imaginary mode at Γ."}, "notes": ["Strongest means of largest area. Widths aren't calculated, and a narrow line may stand taller.", "A mode whose frequency is imaginary or zero has no Raman strength.", "Only a few kinds of bond are examined in naming a mode's motion, so it may also stretch others.", "Polar modes are given at their transverse frequencies, with only the Raman area that is scattered within about 15 cm⁻¹ of those. Their longitudinal and oblique waves scatter at other frequencies, and are left out of the lines, the total and the shares.", "A negative frequency is an imaginary one.", "The vibrations are calculated without spin–orbit coupling, which can shift them with such heavy atoms.", "Stability away from Γ wasn't calculated.", "The remaining notes are on the crystal's structure and ground state.", "With spin–orbit coupling a gap in r²SCAN is usually too narrow, so it needn't be nearer the real one than the gap without."], "caution": "Some of these results are doubtful; see the notes after them.", "values": {"lines_allowed_by_symmetry": 63, "strongest_line_cm-1": null, "strongest_line_percent_of_area": null, "strongest_line_efficiency_1e-9_per_cm_per_sr": null, "total_efficiency_1e-9_per_cm_per_sr": null, "lines": [{"frequency_cm-1": -150, "symmetry": "B1", "area_percent_of_strongest": null, "kinetic_energy_and_motion": "O 82%, Bi 18%"}, {"frequency_cm-1": -82, "symmetry": "B1", "area_percent_of_strongest": null, "kinetic_energy_and_motion": "O 52%, Bi 47%"}, {"frequency_cm-1": -56, "symmetry": "B2", "area_percent_of_strongest": null, "kinetic_energy_and_motion": "O 82%, Bi 16%"}, {"frequency_cm-1": 55, "symmetry": "B1", "area_percent_of_strongest": null, "kinetic_energy_and_motion": "Bi 73%, Ta 17%"}, {"frequency_cm-1": 56, "symmetry": "B2", "area_percent_of_strongest": null, "kinetic_energy_and_motion": "Bi 63%, Ta 26%"}, {"frequency_cm-1": 58, "symmetry": "B3", "area_percent_of_strongest": null, "kinetic_energy_and_motion": "Bi 82%"}, {"frequency_cm-1": 66, "symmetry": "A", "area_percent_of_strongest": null, "kinetic_energy_and_motion": "Bi 97%"}, {"frequency_cm-1": 66, "symmetry": "B1", "area_percent_of_strongest": null, "kinetic_energy_and_motion": "Ta 49%, Bi 46%"}, {"frequency_cm-1": 72, "symmetry": "B1", "area_percent_of_strongest": null, "kinetic_energy_and_motion": "Bi 90%"}, {"frequency_cm-1": 74, "symmetry": "B3", "area_percent_of_strongest": null, "kinetic_energy_and_motion": "Bi 92%"}, {"frequency_cm-1": 80, "symmetry": "A", "area_percent_of_strongest": null, "kinetic_energy_and_motion": "Bi 76%, Ta 19%"}, {"frequency_cm-1": 95, "symmetry": "B1", "area_percent_of_strongest": null, "kinetic_energy_and_motion": "Bi 59%, O 30%"}, {"frequency_cm-1": 96, "symmetry": "A", "area_percent_of_strongest": null, "kinetic_energy_and_motion": "Bi 92%"}, {"frequency_cm-1": 100, "symmetry": "B1", "area_percent_of_strongest": null, "kinetic_energy_and_motion": "Bi 67%, O 31%"}, {"frequency_cm-1": 117, "symmetry": "B2", "area_percent_of_strongest": null, "kinetic_energy_and_motion": "Bi 83%, O 17%"}, {"frequency_cm-1": 117, "symmetry": "B3", "area_percent_of_strongest": null, "kinetic_energy_and_motion": "Bi 53%, O 29%, Ta 18%"}, {"frequency_cm-1": 122, "symmetry": "B2", "area_percent_of_strongest": null, "kinetic_energy_and_motion": "Bi 50%, O 45%"}, {"frequency_cm-1": 129, "symmetry": "A", "area_percent_of_strongest": null, "kinetic_energy_and_motion": "Bi 81%"}, {"frequency_cm-1": 135, "symmetry": "B2", "area_percent_of_strongest": null, "kinetic_energy_and_motion": "Bi 73%, O 24%"}, {"frequency_cm-1": 142, "symmetry": "B1", "area_percent_of_strongest": null, "kinetic_energy_and_motion": "O 58%, Ta 40%"}, {"frequency_cm-1": 146, "symmetry": "B3", "area_percent_of_strongest": null, "kinetic_energy_and_motion": "Bi 59%, O 22%, Ta 18%"}, {"frequency_cm-1": 149, "symmetry": "A", "area_percent_of_strongest": null, "kinetic_energy_and_motion": "Bi 40%, Ta 38%, O 23%"}, {"frequency_cm-1": 153, "symmetry": "B2", "area_percent_of_strongest": null, "kinetic_energy_and_motion": "Bi 57%, O 42%"}, {"frequency_cm-1": 164, "symmetry": "B1", "area_percent_of_strongest": null, "kinetic_energy_and_motion": "Ta 46%, O 38%, Bi 16%"}, {"frequency_cm-1": 181, "symmetry": "B3", "area_percent_of_strongest": null, "kinetic_energy_and_motion": "O 75%, Bi 24%"}, {"frequency_cm-1": 184, "symmetry": "A", "area_percent_of_strongest": null, "kinetic_energy_and_motion": "O 94%"}, {"frequency_cm-1": 185, "symmetry": "B2", "area_percent_of_strongest": null, "kinetic_energy_and_motion": "Bi 57%, O 41%"}, {"frequency_cm-1": 186, "symmetry": "B1", "area_percent_of_strongest": null, "kinetic_energy_and_motion": "O 92%"}, {"frequency_cm-1": 199, "symmetry": "B3", "area_percent_of_strongest": null, "kinetic_energy_and_motion": "O 98%"}, {"frequency_cm-1": 207, "symmetry": "A", "area_percent_of_strongest": null, "kinetic_energy_and_motion": "O 92%"}, {"frequency_cm-1": 214, "symmetry": "B2", "area_percent_of_strongest": null, "kinetic_energy_and_motion": "Ta 72%, Bi 18%"}, {"frequency_cm-1": 217, "symmetry": "B1", "area_percent_of_strongest": null, "kinetic_energy_and_motion": "O 97%"}, {"frequency_cm-1": 236, "symmetry": "B2", "area_percent_of_strongest": null, "kinetic_energy_and_motion": "O 78%, Ta 17%"}, {"frequency_cm-1": 237, "symmetry": "B1", "area_percent_of_strongest": null, "kinetic_energy_and_motion": "O 96%"}, {"frequency_cm-1": 258, "symmetry": "A", "area_percent_of_strongest": null, "kinetic_energy_and_motion": "O 98%"}, {"frequency_cm-1": 270, "symmetry": "B3", "area_percent_of_strongest": null, "kinetic_energy_and_motion": "O 91%"}, {"frequency_cm-1": 272, "symmetry": "A", "area_percent_of_strongest": null, "kinetic_energy_and_motion": "O 74%, Ta 25%"}, {"frequency_cm-1": 276, "symmetry": "B3", "area_percent_of_strongest": null, "kinetic_energy_and_motion": "O 68%, Ta 25%"}, {"frequency_cm-1": 302, "symmetry": "B3", "area_percent_of_strongest": null, "kinetic_energy_and_motion": "O 99%"}, {"frequency_cm-1": 309, "symmetry": "B2", "area_percent_of_strongest": null, "kinetic_energy_and_motion": "O 60%, Ta 37%"}, {"frequency_cm-1": 321, "symmetry": "B3", "area_percent_of_strongest": null, "kinetic_energy_and_motion": "O 98%"}, {"frequency_cm-1": 331, "symmetry": "B2", "area_percent_of_strongest": null, "kinetic_energy_and_motion": "O 97%"}, {"frequency_cm-1": 331, "symmetry": "B1", "area_percent_of_strongest": null, "kinetic_energy_and_motion": "O 94%"}, {"frequency_cm-1": 336, "symmetry": "B2", "area_percent_of_strongest": null, "kinetic_energy_and_motion": "O 91%"}, {"frequency_cm-1": 340, "symmetry": "B3", "area_percent_of_strongest": null, "kinetic_energy_and_motion": "O 92%"}, {"frequency_cm-1": 362, "symmetry": "A", "area_percent_of_strongest": null, "kinetic_energy_and_motion": "O 99%"}, {"frequency_cm-1": 381, "symmetry": "B1", "area_percent_of_strongest": null, "kinetic_energy_and_motion": "O 100%"}, {"frequency_cm-1": 392, "symmetry": "A", "area_percent_of_strongest": null, "kinetic_energy_and_motion": "O 100%"}, {"frequency_cm-1": 393, "symmetry": "B2", "area_percent_of_strongest": null, "kinetic_energy_and_motion": "O 98%"}, {"frequency_cm-1": 418, "symmetry": "B1", "area_percent_of_strongest": null, "kinetic_energy_and_motion": "O 100%"}, {"frequency_cm-1": 419, "symmetry": "B3", "area_percent_of_strongest": null, "kinetic_energy_and_motion": "O 99%"}, {"frequency_cm-1": 460, "symmetry": "B3", "area_percent_of_strongest": null, "kinetic_energy_and_motion": "O 99%"}, {"frequency_cm-1": 465, "symmetry": "B1", "area_percent_of_strongest": null, "kinetic_energy_and_motion": "O 97%; stretches Ta–O"}, {"frequency_cm-1": 472, "symmetry": "A", "area_percent_of_strongest": null, "kinetic_energy_and_motion": "O 99%"}, {"frequency_cm-1": 509, "symmetry": "B2", "area_percent_of_strongest": null, "kinetic_energy_and_motion": "O 96%; stretches Ta–O"}, {"frequency_cm-1": 527, "symmetry": "A", "area_percent_of_strongest": null, "kinetic_energy_and_motion": "O 98%; stretches Ta–O"}, {"frequency_cm-1": 541, "symmetry": "B1", "area_percent_of_strongest": null, "kinetic_energy_and_motion": "O 100%; stretches Ta–O"}, {"frequency_cm-1": 559, "symmetry": "B3", "area_percent_of_strongest": null, "kinetic_energy_and_motion": "O 99%; stretches Ta–O"}, {"frequency_cm-1": 595, "symmetry": "B2", "area_percent_of_strongest": null, "kinetic_energy_and_motion": "O 96%; stretches Ta–O"}, {"frequency_cm-1": 596, "symmetry": "B3", "area_percent_of_strongest": null, "kinetic_energy_and_motion": "O 99%; stretches Ta–O"}, {"frequency_cm-1": 659, "symmetry": "B1", "area_percent_of_strongest": null, "kinetic_energy_and_motion": "O 98%; stretches Ta–O"}, {"frequency_cm-1": 750, "symmetry": "A", "area_percent_of_strongest": null, "kinetic_energy_and_motion": "O 100%; stretches Ta–O"}, {"frequency_cm-1": 858, "symmetry": "B3", "area_percent_of_strongest": null, "kinetic_energy_and_motion": "O 100%; stretches Ta–O"}], "optical_modes_by_where_symmetry_allows_them": {"Raman": "14A", "Raman and infrared": "18B1 + 15B2 + 16B3"}, "mean_electronic_permittivity": 6.01}, "structure": {"cell": {"a": 7.876, "b": 10.931, "c": 7.608}, "sites": [["Bi", "4a", 0.0475, 0, 0], ["Bi", "8c", 0.2388, 0.2553, 0.7573], ["Ta", "4a", 0.5052, 0, 0], ["O", "4b", 0, 0.1354, 0.25], ["O", "4b", 0, 0.5527, 0.25], ["O", "4b", 0, 0.863, 0.25], ["O", "8c", 0.161, 0.3701, 0.0518], ["O", "8c", 0.2027, 0.3855, 0.4612]], "relaxed_in": "r²SCAN", "starting_structure": "a calculated one from the Alexandria database"}, "ground_state": {"method": "r²SCAN", "program": "dft", "energy_above_hull_meV_per_atom": 20, "magnetic_order": "none"}, "notes_on_the_results": {"notes": ["By the unsettled areas, the line of largest area above 50 cm⁻¹, at 96 cm⁻¹ and of symmetry A, has an efficiency of 324 × 10⁻⁹ per cm and steradian, and 13% of the area of all the transverse lines above 50 cm⁻¹. Together, they have 2575 × 10⁻⁹ per cm and steradian.", "No strongest line or area counts as a value, since the structure is unstable as calculated.", "In the vibration at 96 cm⁻¹, with the largest move of an atom taken as 0.1 Å, the first-order changes of length include −0.04 to +0.07 Å for Bi–O (2.22 to 2.64 Å long, and changing most at 2.23).", "For the three strongest lines by the unsettled areas, the sites with at least 15% of the kinetic energy are: Bi2 (90%) in the A line at 96 cm⁻¹; O4 (32%), O3 (26%) and O1 (20%) in the B1 line at 186 cm⁻¹; O4 (65%) and Ta (25%) in the A line at 272 cm⁻¹. An element's sites are numbered in the structure's order.", "With a least direct gap of only 2.86 eV in r²SCAN, the Raman strengths are rough, and in our test a gap of 1.2 eV gave ZnO the wrong strongest line. They grow fast as a gap narrows, so any error in the gap shows in them, and a laser of 2.33 eV that is near the real gap, or above it, gives other strengths, by resonance.", "An imaginary frequency means that in r²SCAN the crystal would distort along that vibration. Moving the atoms along the vibration at 150i cm⁻¹ would lower the space group to P2_1.", "The remaining notes are on the crystal's structure and ground state.", "The crystal lies 20 meV per atom above another structure of this formula, one built by analogy with a form of Gd₃TaO₇, in space group P-1.", "Without spin–orbit coupling, a wide gap in r²SCAN of an oxide of Bi is typically within about 10% of the measured edge of absorption."]}, "run_times": {"this_property": ["r²SCAN DFPT Γ-point phonons, permittivity and Born charges with their ground state (22 atoms, 48 k-points, further k-points of its own for the field's response): 7.7 min on 4 vCPUs (Intel Xeon 6975P-C).", "r²SCAN DFPT Raman tensors and χ⁽²⁾ with their ground state (22 atoms, 48 k-points, 100-point k-mesh for the density and further k-points of its own for the field's response): 2.1 min on 16 vCPUs (AMD EPYC).", "Together these used 65 vCPU-minutes."]}}